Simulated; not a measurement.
{"formula": "YMg3Cu", "space_group": "Cmmm", "property": "Bader charges", "method": {"name": "r²SCAN, with Bader's analysis of an all-electron density by linearised augmented plane waves (LAPW), on the structure that was relaxed by PAW", "program": "The DFT code, after a first analysis in the DFT code", "known_error": "LAPW is used since a first analysis by PAW showed a very flat density between the atoms. There a small change of the density can create, remove or multiply the electrons outside the atoms, and the DFT code warns that even a small error or strain can change an atom's charge by over 1 e. We give no figure for LAPW's own error, and these values are for one functional, one volume and one k-mesh, and for its default basis. A larger basis can still change or remove a faint maximum."}, "notes": ["Sites are numbered by element in the order of the structure's list, and are given only where an element's atoms differ by 0.05 e or more.", "A Bader charge is not an oxidation state: in a salt it's usually smaller, and in an alloy it also counts how the atoms share the space.", "Our own script averages the atoms' charges, and gives any maximum of the density on a bond between two like atoms of a non-metal or metalloid to those atoms.", "Electrons between the atoms, as in an electride, count as an atom's unless the density has a maximum there."], "values": {"mean_charges_e": {"Y": 1.32, "Mg": 0.74, "Cu": -3.36}, "charges_of_unlike_sites_e": {"Mg1": 1.15, "Mg2": 1.33, "Mg3": 0.5}, "mean_basin_volumes_Å3": {"Y": 21.1, "Mg": 14.5, "Cu": 42.2}, "electrons_outside_the_atoms_per_formula_unit": 0.2}, "structure": {"cell": {"a": 8.252, "b": 12.167, "c": 4.342}, "sites": [["Y", "4i", 0, 0.2928, 0], ["Mg", "2a", 0, 0, 0], ["Mg", "2c", 0.5, 0, 0.5], ["Mg", "8q", 0.1957, 0.128, 0.5], ["Cu", "4g", 0.3151, 0, 0]], "relaxed_in": "r²SCAN", "starting_structure": "a calculated one from the Alexandria database"}, "ground_state": {"method": "r²SCAN", "program": "dft", "energy_above_hull_meV_per_atom": 22, "magnetic_order": "none"}, "notes_on_the_results": {"notes": ["The density has maxima away from the nuclei, whose 0.20 electrons per formula unit belong to no atom.", "Those maxima are faint: on the way to a nearby nucleus the density falls by at most 0.056%. The charges of a formula unit's atoms add up to the electrons outside the atoms, and so depend on them too.", "No other run in this record confirms LAPW's figures."]}, "run_times": {"this_property": ["r²SCAN single point with Bader charges (10 atoms, 384 k-points): 42 s on 4 vCPUs (AMD EPYC).", "r²SCAN all-electron LAPW single point with Bader charges (10 atoms, 384 k-points): 2.9 min on 4 vCPUs (Intel Xeon).", "Together these used 14 vCPU-minutes."]}}